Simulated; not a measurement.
{"material": "amorphous Al₇₀Si₃₀ oxynitride with 32% N", "nominal_atomic_percent": {"Al": 28.9, "N": 18.79, "O": 39.93, "Si": 12.38}, "how_its_cells_were_made": "The learned potential PET-MAD-S 1.6 cooled 6 melts of about 99 atoms (starting temperature 3600 to 4200 K) at 78 to 92 K/ps, with its pressure corrected to DFT's, to 45% of their starting temperature, and then to 300 K in a few ps. VASP, in r²SCAN+rVV10 without spin, then relaxed each glass's atoms and volume at 0 K. Springs kept the hot anions from pairing. So fast a quench leaves more disorder than a real glass has, and the composition may really crystallise or unmix.", "cell": "Number 5 of 6. One cell's values scatter about the glass's.", "atoms_in_the_cell": {"Al": 29, "N": 19, "O": 39, "Si": 12}, "structure": {"method": "A learned potential's quench, last relaxed in r²SCAN+rVV10 by our DFT code.", "cubic_cell_side_angstrom": 10.288, "positions_angstrom": {"Al": [[0.92, 2.16, 2.66], [6.74, 4.1, 8.18], [10.08, 0.18, 8.03], [1.35, 4.7, 2.97], [9.99, 9.26, 0.78], [4.48, 4.84, 6.09], [5.8, 6.91, 8.45], [5.6, 5.01, 1.64], [7.59, 7.15, 1.81], [5.03, 1.84, 5.94], [7.84, 0.67, 5.33], [8.6, 4.12, 1.93], [3.3, 0.01, 4.52], [4.18, 3.32, 3.31], [2.41, 7.59, 3.23], [7.07, 10.13, 2.17], [1.85, 8.49, 6.2], [6.06, 2.58, 0.6], [8.69, 5.43, 6.83], [5.38, 9.65, 7.2], [7.87, 8.87, 9.55], [5.06, 7.75, 2.42], [7.04, 6.47, 4.71], [5.1, 9.53, 10.17], [1.87, 2.47, 9.69], [3.17, 7.37, 10.24], [1.33, 5.72, 5.78], [0.53, 7.84, 8.51], [9.79, 3.25, 4.89]], "N": [[8.19, 2.42, 5.01], [0.45, 7.38, 6.62], [7.21, 1.12, 0.9], [5.34, 3.36, 4.97], [6.27, 2.54, 8.99], [2.69, 4.42, 6.04], [8.29, 4.93, 8.56], [3.54, 0.21, 0.01], [8.12, 7.02, 6.05], [0.12, 6.41, 9.53], [6.45, 9.84, 8.91], [5.09, 5.16, 7.97], [9.65, 9.08, 9.22], [8.59, 5.81, 1.18], [10.08, 3.64, 3.05], [1.91, 9.03, 4.46], [2.34, 3.15, 3.58], [3.34, 1.51, 5.55], [6.43, 0.87, 6.68]], "O": [[0.87, 3.83, 9.49], [10.03, 4.81, 5.83], [2.0, 2.0, 1.16], [7.2, 4.38, 6.44], [8.65, 1.26, 8.74], [3.8, 9.98, 7.86], [9.58, 8.6, 4.3], [4.72, 7.82, 9.57], [2.06, 8.46, 9.39], [6.81, 7.55, 3.35], [4.1, 7.67, 3.9], [5.59, 9.28, 1.6], [8.19, 8.79, 1.2], [3.12, 7.29, 6.29], [9.04, 9.82, 6.46], [5.56, 7.91, 7.01], [1.54, 5.29, 1.36], [1.36, 9.64, 7.43], [9.02, 3.12, 0.52], [1.56, 6.17, 3.98], [4.6, 2.2, 1.78], [6.8, 3.74, 1.78], [3.28, 0.29, 2.81], [4.96, 4.34, 0.17], [5.93, 6.67, 1.29], [2.82, 5.71, 9.52], [0.78, 2.37, 5.7], [7.5, 4.91, 4.0], [3.31, 3.1, 8.93], [7.22, 0.01, 3.86], [1.31, 0.98, 8.96], [0.29, 0.73, 3.44], [0.71, 8.69, 2.13], [4.62, 9.4, 5.44], [7.44, 7.18, 9.32], [3.31, 7.57, 1.66], [5.35, 6.21, 5.33], [4.4, 4.95, 2.83], [9.9, 0.71, 0.86]], "Si": [[7.06, 3.64, 4.96], [2.28, 2.86, 5.35], [6.94, 1.15, 8.37], [4.55, 7.69, 5.56], [0.49, 9.45, 3.6], [9.31, 8.16, 5.87], [8.75, 5.94, 9.79], [2.54, 10.07, 8.84], [8.7, 1.61, 0.28], [4.02, 4.5, 9.15], [1.19, 5.25, 10.09], [3.39, 1.09, 1.43]]}}, "density": {"method": "The volume that VASP's r²SCAN+rVV10 gave after the learned potential's quench.", "known_error": "It was 4% from the measured density (root mean square) in 45 oxide glasses and dense films.", "g_per_cm3": 3.06}, "thermal_conductivity": {"method": "Calculated by the harmonic theory of Allen and Feldman, in r²SCAN+rVV10 without spin, by our plane-wave PAW DFT code. That relaxed the cell's atoms again at its volume, to 0.003 eV/Å, and found its force constants by perturbation theory, at 500 eV and Γ. They were interpolated to 4×4×4 wavevectors, with the long-ranged forces of the Born charges. A mode's diffusivity sums its couplings to the others by the heat flux, and we gave that sum's delta function a Gaussian's standard deviation of 1.6 meV, which is four spacings of the lower half of the modes. The modes have Bose–Einstein statistics, and the structure is frozen at every temperature. Anharmonicity, the long free paths of sound waves, any electrons' heat and a film's interfaces are left out.", "known_error": "It usually reads low, and it failed its check on films. For about 55 bulk oxide glasses at room temperature, it gave a median 0.8 of the measured value, and 0.65 to 1.1 for eight in ten. About a quarter of those were measured as diffusivities, which we multiplied by our own heat capacities. For 19 oxide and nitride films the median was 0.8 too, but that range was 0.5 to 1.6, and it predicted the changes between one laboratory's films no better than assuming none. In–Zn and In–Ga–Zn oxides read 0.45 to 0.75, and no oxide of Hf or Zr could be checked. Other temperatures are nearly unchecked, and the cold values can be much lower still, as Si₃N₄'s was at 100 K.", "cautions": ["Some of these results are doubtful; see the notes after them."], "at_300_k_w_per_m_k": 1.36, "along_x_y_and_z_at_300_k_w_per_m_k": [1.41, 1.35, 1.3], "by_temperature_w_per_m_k": {"100 K": 0.518, "150 K": 0.822, "200 K": 1.05, "250 K": 1.23, "300 K": 1.36, "400 K": 1.52, "500 K": 1.62, "600 K": 1.69}, "notes_on_the_results": {"cautions": ["In this cell, halving or doubling the Gaussian changes the value at 100 K by 11%."]}}, "dielectric_response": {"method": "Perturbation theory in r²SCAN+rVV10 by our DFT code, on a shifted 2×2×2 mesh, with the ions' part from the harmonic modes at Γ. One soft mode can dominate that part in a cell.", "known_error": "These weren't themselves checked against measurements. In 356 oxide cells both constants were a median 2% above those of a method in VASP, whose static constant erred by about 25% against measured oxides. That one was 1.6 to 1.8 times too high for five of nine films with much La or Zr, and only 0.4 to 0.6 of the four highest measured constants, those of Nb₂O₅, SrTa₂O₆, LaLuO₃ and a bismuth borate.", "electronic_dielectric_constant": 3.25, "static_dielectric_constant": 8.19, "mean_born_charges_e": {"Al": 2.75, "N": -2.22, "O": -1.94, "Si": 3.16}}, "run_times": ["r²SCAN+rVV10 relaxation, perturbation theory with a field and Allen–Feldman sums in our DFT code (99 atoms): 331 s on 16 vCPUs (AMD EPYC)."]}